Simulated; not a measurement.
{"formula": "V3O5", "space_group": "P2/c", "property": "effective masses", "method": {"name": "r²SCAN+U without spin–orbit coupling or phonons, as the bare bands' conductivity masses, averaged over each edge's carriers at 300 K", "program": "The DFT code and BoltzTraP2 26.3.1"}, "notes": ["A carrier's mass is the harmonic mean over directions.", "The distance to the next band is the least at one k-point, among the states within 0.1 eV of the edge.", "A density-of-states mass is that of one band with both spins which would hold as many carriers.", "The moments are held in their order, which a real crystal may have lost at 300 K. Another order, even of nearly the same energy, can halve or double a heavy mass.", "These masses can depend strongly on the U, and with the same U two codes differed by a quarter in one of our tests. Real carriers in such a crystal may hop as small polarons, which are left out.", "Coordinates of k are in the reciprocal axes of the conventional cell.", "The remaining notes are on the crystal's structure and ground state.", "In our tests on oxides, the gap in r²SCAN with a U missed measured ones by 0.5 eV on average, and was about as often too wide as too narrow.", "r²SCAN+U can choose the wrong magnetic order, or give one to a crystal that really has none."], "caution": "Some of these results are doubtful; see the notes after them.", "values": {"electron_mass_mₑ": 9.9, "electron_masses_by_direction_mₑ": {"at 2° from the normal to the bc plane": 4.9, "at 2° from c": 18, "along b": 25}, "electron_density_of_states_mass_mₑ": 7.9, "effective_density_of_conduction_states_at_300_K_per_cm3": 5.6e+20, "conduction_bottom_at": "Γ", "distance_to_the_next_conduction_band_of_its_spin_eV": 0.0, "distance_to_the_conduction_bottom_of_the_other_spin_eV": 0.82, "hole_mass_mₑ": 3.3, "hole_masses_by_direction_mₑ": {"along b": 2.3, "at 18° from a": 3.7, "at 18° from the normal to the ab plane": 4.6}, "hole_density_of_states_mass_mₑ": 2.7, "effective_density_of_valence_states_at_300_K_per_cm3": 1.1e+20, "valence_top_at": "near k = (0.44, 0.5, −0.3)", "distance_to_the_next_valence_band_of_its_spin_eV": 0.0, "distance_to_the_valence_top_of_the_other_spin_eV": 2.46}, "structure": {"cell": {"a": 9.862, "b": 5.083, "c": 6.96, "beta": 109.14}, "sites": [["V", "2a", 0, 0, 0], ["V", "2b", 0.5, 0.5, 0], ["V", "4g", 0.1301, 0.495, 0.4082], ["V", "4g", 0.3662, 0.0032, 0.0916], ["O", "2e", 0, 0.1853, 0.25], ["O", "2f", 0.5, 0.2951, 0.25], ["O", "4g", 0.0781, 0.3413, 0.6357], ["O", "4g", 0.1992, 0.15, 0.0345], ["O", "4g", 0.3142, 0.3404, 0.4777], ["O", "4g", 0.4181, 0.1509, 0.863]], "relaxed_in": "r²SCAN+U (U = 1 eV on V)", "starting_structure": "a measured one from the Crystallography Open Database"}, "ground_state": {"method": "r²SCAN+U", "program": "dft", "energy_above_hull_meV_per_atom": 0, "magnetic_order": "ferromagnetic"}, "notes_on_the_results": {"notes": ["The gap of these bands, 0.56 eV, is well under HSE06's, 1.68, but HSE06 can overstate the gaps of such compounds, so either may be the nearer.", "The real crystal may be a metal, without these band edges."], "on_the_method": {"known_error": "We have no test on magnets or on bands as narrow as its electrons' and holes', whose masses depend strongly on the functional and the U, and whose real carriers often hop as small polarons."}}, "run_times": {"this_property": ["r²SCAN+U single point with band energies, 7 runs (32 atoms, 120 k-points, spin-polarised): from 58 s (bands at 1 k-point) to 4.4 min (bands at 282 k-points) on 16 vCPUs (AMD EPYC), summing to 16 min.", "BoltzTraP2, band interpolation and Boltzmann transport (32 atoms, 16 bands, 573 irreducible k-points): 43 s on 4 vCPUs (AMD EPYC).", "Together these used 4.2 vCPU-hours."]}}